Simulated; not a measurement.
{"formula": "HfFeCo", "space_group": "Imma", "property": "orbital make-up of the electronic states", "method": {"name": "r²SCAN, with Löwdin's projections of the states", "program": "our DFT code", "known_error": "In our tests on 61 crystals, our DFT code and VASP agreed within 0.05 eV on a centre and 1 point on a share nine times in ten, but another choice of orbitals often changes a share by 10 to 60% of itself, and typically moves a centre by 0.1 eV, or by 0.3 for an early metal's d and 0.7 for a metal's p."}, "notes": ["Our DFT code projects the states on free atoms' orbitals, made orthogonal by Löwdin's method, and our own script averages over energy, so counts and shares are approximate.", "A shell's centre is the mean energy of the middle 80% of its filled states, over all its element's atoms, and its marks are the means around their 10% and 90% points. Its count includes its share of the bonds, so a formally empty shell has one too.", "Energies are from the Fermi level, and states are counted down to −12 eV, or −17 for Hf 5d. A shell may have gaps between its marks, so its centre is a mean and needn't be a level. Weight in a distant band can pull a mark far out, and the centre too.", "Densities of states are of both spins, and are converged to about 5%, except beside narrow peaks and in dips. Those at the Fermi level are averaged over about 0.1 eV, so beside a steep edge they take in its tail.", "The rest of the states lies in shells that aren't named, such as most elements' outer s, or in no orbital, as between the atoms. Most metals' empty p shells aren't projected on, so their neighbours' counts and shares take in part of that weight.", "These states are calculated without spin–orbit coupling, which would split Hf 5d.", "The remaining notes are on the crystal's structure and ground state.", "r²SCAN puts the magnetic metals Cr, Fe and Co too low in energy beside many of their compounds, so one that has been made can seem unstable, most of all where that element is among its competing phases.", "r²SCAN can give a metal moments that are too large, or that the real one lacks, and can choose the wrong order."], "values": {"filled_shells": {"Hf 5d": {"electrons_per_atom": 3.2, "centre_eV": -2.64, "lower_mark_eV": -4.9, "upper_mark_eV": -0.7}, "Fe 3d": {"electrons_per_atom": 6.7, "centre_eV": -2.83, "lower_mark_eV": -4.6, "upper_mark_eV": -1.1}, "Co 3d": {"electrons_per_atom": 7.8, "centre_eV": -2.39, "lower_mark_eV": -4.1, "upper_mark_eV": -0.9}}, "states_at_the_fermi_level_per_eV_per_atom": 0.62, "mean_states_per_eV_per_atom_in_ranges_from_the_fermi_level": {"−1.5 to 0 eV": 0.87, "−0.3 to 0 eV": 0.76, "0 to 0.3 eV": 0.66, "0 to 1.5 eV": 1.16}, "shares_at_the_fermi_level_percent": {"Co 3d": 34, "Hf 5d": 27, "Fe 3d": 25, "the rest": 15}, "states_at_the_fermi_level_per_eV_per_atom_of_its_element": {"Hf 5d": 0.49, "Fe 3d": 0.47, "Co 3d": 0.62}}, "structure": {"cell": {"a": 4.874, "b": 5.059, "c": 6.848}, "sites": [["Hf", "4e", 0, 0.25, 0.6231], ["Fe", "4c", 0.25, 0.25, 0.25], ["Co", "4a", 0, 0, 0]], "relaxed_in": "r²SCAN", "starting_structure": "a calculated one from the Alexandria database"}, "ground_state": {"method": "r²SCAN", "program": "our DFT code", "energy_above_hull_meV_per_atom": 49, "magnetic_order": "ferromagnetic"}, "notes_on_the_results": {"notes": ["Within 1.5 eV of the Fermi level the density of states, per eV and atom and averaged over about 0.1 eV, is highest (1.92) at +1.15 eV. It stays above half of that from +0.68 to +1.48 eV. Within 1.5 eV of the Fermi level it is lowest (0.48) at −0.90 eV."]}, "run_times": {"this_property": ["Our DFT code, r²SCAN single point with density of states (6 atoms, 9×9×9 k-mesh, 17×17×17 k-mesh for the density of states, spin-polarised): 51 s on 16 vCPUs (AMD EPYC)."]}}